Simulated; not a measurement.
{"formula": "Ba3NiTa2O9", "space_group": "P-3m1", "property": "relaxed structure and ground state", "method": {"name": "r²SCAN+rVV10", "program": "dft", "spin_orbit_shift_from": {"band gap": "r²SCAN+rVV10+SOC", "formation energy": "r²SCAN+rVV10+SOC"}, "in_general": "The crystal is relaxed with density functional theory in a plane-wave PAW code, using r²SCAN+rVV10, with spin. That is r²SCAN, a meta-GGA functional, with the nonlocal rVV10 term for dispersion forces. DFT starts from a learned potential's guess (PET-MAD or PET-OMat) where that lies near the starting structure, and from the starting structure too where the guess goes far. A few collinear magnetic orders are tried wherever a moment survives, and the relaxation keeps the starting symmetry unless such an order lowers it. All this is at 0 K, for perfectly ordered crystals, without zero-point energy, spin–orbit coupling or a Hubbard U."}, "structure": {"cell": {"a": 5.736, "c": 7.059}, "sites": [["Ba", "1a", 0, 0, 0], ["Ba", "2d", "1/3", "2/3", 0.339], ["Ni", "1b", 0, 0, 0.5], ["Ta", "2d", "1/3", "2/3", 0.8228], ["O", "3e", 0.5, 0, 0], ["O", "6i", 0.1707, 0.8293, 0.6741]], "relaxed_in": "r²SCAN+rVV10", "starting_structure": "a measured one from the Crystallography Open Database", "before_relaxation": {"space_group": "P-3m1", "cell": {"a": 5.755, "c": 7.075}, "sites": [["Ba", "1a", 0, 0, 0], ["Ba", "2d", "1/3", "2/3", 0.3365], ["Ni", "1b", 0, 0, 0.5], ["Ta", "2d", "1/3", "2/3", 0.8226], ["O", "3e", 0.5, 0, 0], ["O", "6i", 0.1695, 0.8305, 0.6743]]}}, "values": {"volume_Å3_per_atom": 13.41, "density_g_per_cm3": 8.06, "formation_energy_eV_per_atom": -3.125, "cohesive_energy_eV_per_atom": 6.72, "band_gap_eV": 3.17, "least_direct_gap_eV": 3.17, "formation_energy_with_spin_orbit_eV_per_atom": -3.122, "band_gap_with_spin_orbit_eV": 3.15, "magnetic_order": "antiferromagnetic", "net_spin_moment_μB_per_formula_unit": 0.0, "largest_atomic_spin_moment_μB": 1.69}, "measured": ["Measured at an unlisted temperature: a = 5.755 Å and c = 7.075 Å (Lufaso, Chemistry of Materials, 2004; COD 4000402). The relaxed volume is 0.9% smaller. In the measured cell, the relaxed fractional coordinates put every atom within 0.02 Å of its measured place."], "notes_on_the_results": {"notes": ["Relaxed Ba₃NiTa₂O₉: space group P-3m1, 15 atoms in the primitive cell, 13.41 Å³ per atom, 8.06 g/cm³", "Neighbours: Ba1 has 12 O (6 at 2.86 and 6 at 2.87 Å) [BaO₁₂ cuboctahedron]. Ba2 has 12 O (3 at 2.86, 6 at 2.87 and 3 at 2.91 Å) [BaO₁₂ cuboctahedron]. Ni has 6 O at 2.09 Å [NiO₆ octahedron]. Ta has 6 O (3 at 1.93 and 3 at 2.08 Å) [TaO₆ octahedron]. O1 has 2 Ta at 2.08 Å (180° apart) and 4 Ba (2 at 2.87 and 2 at 2.91 Å). O2 has 1 Ta at 1.93 Å, 1 Ni at 2.09 Å (Ta–O–Ni 177°) and 4 Ba (2 at 2.86 and 2 at 2.87 Å). The shortest Ba–Ta distance is 3.42 Å and Ba–Ni 3.50 Å.", "Formation energy: −3.125 eV per atom, from bcc Ba (space group Im-3m), ferromagnetic fcc Ni (space group Fm-3m), bcc Ta (space group Im-3m) and O₂ molecules.", "Magnetism: antiferromagnetic, with no net moment. Spins are opposed in 2/3 of the Ni–Ni pairs at 5.74 Å and in none at 7.06 Å. The spins form alternating (100) layers, 5.0 Å apart. The moments within atomic spheres, whose radii are about 0.4 of each atom's shortest bond and so grow with it, are Ni ±1.69, O2 ±0.04 μB.", "This is the lowest state found from five collinear starts. On the structure relaxed from parallel spins, rougher runs with fewer k-points give the states these energies in meV per Ni, by the share of Ni–Ni pairs that are opposed: this order (2/3 at 5.74 Å and none at 7.06 Å), −2.4; 2/3 at 5.74 Å and all at 7.06 Å, −1.1; none at 5.74 Å and all at 7.06 Å, −1.1; parallel, 0. With the full k-points, and relaxed only where that promised a gain, this state lies 1.5 meV per Ni below parallel spins. This order promised next to none, so its structure is the one to which the parallel start relaxed. The list leaves out the state without moments, which lies at +1868.", "Band gap (r²SCAN+rVV10): 3.17 eV, direct. That is in the zone of the magnetic cell, which is twice as large as the crystal's primitive cell and folds its bands.", "Band gap in r²SCAN+rVV10, with spin–orbit coupling: 3.15 eV, against 3.17 eV without it.", "Spin moments in μB with the coupling (and without it, on the same k-mesh), started from the ground state's own along c: Ni 1.69 (1.69). Orbital moments aren't counted.", "In r²SCAN+rVV10 the coupling raises the formation energy by 0.003 eV per atom, to −3.122."]}, "run_times": {"this_calculation": ["r²SCAN+rVV10 single point, 5 runs: from 8 s (15 atoms, 36 k-points, light settings) to 27 s (30 atoms, 24 k-points, spin-polarised, light settings) on 4 vCPUs (Intel Xeon), summing to 75 s.", "r²SCAN+rVV10 single point, 6 runs (spin-polarised): from 7 s (30 atoms, 18 k-points) to 99 s (30 atoms, 144 k-points) on 16 vCPUs, summing to 2.8 min.", "r²SCAN+rVV10 relaxation (15 atoms, 4×4×4 k-mesh, spin-polarised, 6 steps): 15 s on 16 vCPUs (AMD EPYC).", "r²SCAN+rVV10 single point with band energies, 2 runs (30 atoms, 144 k-points, spin-polarised): 45 s (bands at 72 k-points) and 53 s (bands at 26 k-points) on 16 vCPUs.", "r²SCAN+rVV10+SOC single point with band energies (30 atoms, 18 k-points, bands at 13 k-points): 1.9 min on 16 vCPUs (AMD EPYC).", "Together these used 1.9 vCPU-hours."]}}